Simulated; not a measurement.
{"formula": "KIn(SeO4)2", "space_group": "R-3", "property": "effective masses", "method": {"name": "r²SCAN without spin–orbit coupling or phonons, as the bare bands' conductivity masses, averaged over each edge's carriers at 300 K", "program": "The DFT code and BoltzTraP2 26.3.1", "known_error": "We have no test on bands as narrow as its holes', whose masses depend strongly on the functional, and whose real carriers often hop as small polarons, while in our tests the electrons' masses of 12 semiconductors were 8% off HSE06's."}, "notes": ["A carrier's mass is the harmonic mean over directions.", "The distance to the next band is the least at one k-point, among the states within 0.1 eV of the edge.", "Coordinates of k are in the reciprocal axes of the conventional cell.", "The remaining notes are on the crystal's structure and ground state.", "The gap in r²SCAN is typically 20 to 30% too narrow, by our tests."], "structure": {"cell": {"a": 5.069, "c": 24.292}, "sites": [["K", "3a", 0, 0, 0], ["In", "3b", 0, 0, 0.5], ["Se", "6c", 0, 0, 0.2425], ["O", "6c", 0, 0, 0.3089], ["O", "18f", 0.0086, 0.3125, 0.2197]], "relaxed_in": "r²SCAN", "starting_structure": "a calculated one from the Alexandria database"}, "values": {"electron_mass_mₑ": 0.56, "electron_masses_by_direction_mₑ": {"in the ab plane": 0.5, "along c": 0.72}, "electron_density_of_states_mass_mₑ": 0.55, "effective_density_of_conduction_states_at_300_K_per_cm3": 1e+19, "conduction_bottom_at": "Γ", "distance_to_the_next_conduction_band_eV": 1.65, "hole_mass_mₑ": 5.6, "hole_masses_by_direction_mₑ": {"in the ab plane": 7.4, "along c": 3.7}, "hole_density_of_states_mass_mₑ": 9.8, "effective_density_of_valence_states_at_300_K_per_cm3": 7.7e+20, "valence_top_at": "zone-boundary point k = (0, 0, 1.5)", "distance_to_the_next_valence_band_eV": 0.0}, "ground_state": {"method": "r²SCAN", "program": "dft", "energy_above_hull_meV_per_atom": 0, "magnetic_order": "none"}, "notes_on_the_results": {"notes": ["Two bands meet at the valence top, to within 5 meV."]}, "run_times": {"this_property": ["r²SCAN single point with band energies, 2 runs (12 atoms, 49 k-points): 12 s (bands at 56 k-points) and 13 s (bands at 61 k-points) on 4 vCPUs (Intel Xeon).", "r²SCAN single point with band energies, 3 runs (12 atoms, 49 k-points): from 5 s (bands at 320 k-points) to 13 s (bands at 297 k-points) on 16 vCPUs, summing to 26 s.", "BoltzTraP2, band interpolation and Boltzmann transport (12 atoms, 7 bands, 378 irreducible k-points): 12 s on 4 vCPUs (AMD EPYC).", "Together these used 9.4 vCPU-minutes."]}}